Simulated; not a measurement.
{"formula": "Ag3HfF8", "space_group": "Pm-3m", "property": "magnetic ordering temperature, exchange couplings and magnons", "method": {"name": "r²SCAN linear response, with a classical Monte Carlo", "program": "The DFT code and UppASD 6.0.2"}, "notes": ["These values belong to the calculated collinear order, which may well not be the real one, and another order would have others.", "The spins are turned slightly, with all the electrons free to relax, and the energy is mapped on E = −Σ J e·e over pairs of unit vectors, so a positive J favours parallel spins.", "The Curie–Weiss temperature is much rougher than an ordering temperature, and can have the wrong sign where couplings compete.", "A coupling's neighbours are the number of such pairs that an atom of its first site has, on average.", "The values leave out spin–orbit coupling.", "The remaining notes are on the crystal's structure and ground state.", "Without a U, r²SCAN can turn an insulating oxide or halide with moments into a metal.", "r²SCAN can give a metal moments that are too large, or that the real one lacks, and can choose the wrong order."], "caution": "Some of these results are doubtful; see the notes after them.", "values": {"curie_temperature_K": 66, "mean_field_temperature_K": 83, "curie_weiss_temperature_K": 83, "model_keeps_the_order": true, "magnon_bandwidth_meV": 200, "spin_wave_stiffness_meV_Å2": 422, "exchange_stiffness_pJ_per_m": 1.1, "mean_spins_with_what_they_induce_μB": {"Ag": 0.33}, "chief_couplings": [{"pair": "Ag–Ag", "distance_Å": 3.85, "neighbours": 8, "J_meV": 1.59}, {"pair": "Ag–Ag", "distance_Å": 5.44, "neighbours": 4, "J_meV": 2.5}, {"pair": "Ag–Ag", "distance_Å": 5.44, "neighbours": 2, "J_meV": -0.21}, {"pair": "Ag–Ag", "distance_Å": 6.66, "neighbours": 16, "J_meV": -0.03}, {"pair": "Ag–Ag", "distance_Å": 7.69, "neighbours": 4, "J_meV": -0.11}, {"pair": "Ag–Ag", "distance_Å": 7.69, "neighbours": 8, "J_meV": 0.09}]}, "structure": {"cell": {"a": 5.439}, "sites": [["Ag", "3c", 0, 0.5, 0.5], ["Hf", "1a", 0, 0, 0], ["F", "8g", 0.2258, 0.2258, 0.2258]], "relaxed_in": "r²SCAN", "starting_structure": "a calculated one from the Alexandria database"}, "ground_state": {"method": "r²SCAN", "program": "dft", "energy_above_hull_meV_per_atom": 63, "magnetic_order": "ferromagnetic"}, "notes_on_the_results": {"notes": ["No d or f shell in it has a moment of over 0.25 μB, so the model takes the atoms with the largest moments for its spins. Such moments needn't act as rigid spins, so its temperatures may be far off.", "An oxide or a halide without a gap is often a false metal, whose couplings can be far from the real crystal's.", "In this calculation it is a metal. Divalent silver is like divalent copper, for which KCuF₃ came out over four times too warm, and it has hardly been tested here.", "All of one atom's couplings add up to: Ag +21.5 meV. The model fades them out between 12 and 24 Å, and each sum is of the faded ones, though the chief couplings are given whole.", "In the model this order is stable against every small turn, so no spiral, canting or other order lies lower.", "Moments this small change their size as they turn, which the model leaves out, so the temperatures may be wrong by a factor of two or more.", "The magnons are from linear spin-wave theory without anisotropy. The higher magnons would be broadened by the electrons' spin flips. The model holds these small moments at a fixed size, so its magnons may be far off.", "The response is on a k-mesh of 729 points, with a smearing of 0.1 eV.", "A metal's distant couplings converge slowly. In our test on 142 metals of up to 16 atoms, by the force theorem, a k-mesh 1.5 times as fine, with the couplings faded out by 36 Å, changed the mean-field temperature by a median 1%. It changed those stiffnesses and magnon speeds that we would give as values by a median 3%, and one in ten by over 14%, and it reversed the order's stability against small turns in 9 of the metals.", "The remaining notes are on the crystal's structure and ground state.", "The Ag ions lie on a symmetry axis and, by a rough count from the net moment, may have their d level partly filled. Uniform strains that split it led to no clearly lower state, but no run started from a Jahn–Teller distortion that alternates from ion to ion. So r²SCAN could have missed a gap that needs such a distortion, or an order of the orbitals or charges.", "The ground state's Fermi level lies about 0.1 eV below a gap of about 3.1 eV, with 1 hole between them for every 12 atoms."]}, "run_times": {"this_property": ["r²SCAN single point (12 atoms, 5×5×5 k-mesh, spin-polarised, light settings): 6 s on 4 vCPUs (AMD EPYC).", "r²SCAN single point with exchange couplings (12 atoms, 9×9×9 k-mesh, spin-polarised): 2.6 min on 8 vCPUs (Intel Xeon).", "UppASD, classical Heisenberg Monte Carlo temperature scan with the model's ground state and spin waves (3 spins and 1,614 couplings per cell, supercells of some thousands of spins): 2.4 min on 2 vCPUs (AMD EPYC).", "Together these used 26 vCPU-minutes."]}}